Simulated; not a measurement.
{"formula": "Nb3Ga2N", "space_group": "P4_132", "property": "optical response and colour of a metal", "method": {"name": "r²SCAN", "program": "dft", "known_error": "In our tests on 21 metals, its reflectance near 633 nm missed the measured one by 4 percentage points in the median, but by 19 to 28 in copper, TiN and AuAl₂, and in an earlier test by 38 in VN."}, "notes": ["The spectrum is that of independent particles, without local fields or spin–orbit coupling. The free electrons' damping isn't calculated, but taken as 0.1 eV. The transitions between bands are smeared by 0.1 eV, and their lifetimes, which would smooth peaks and dips, are left out.", "A reflectance is a flat surface's at normal incidence, and the colour is that of its mirror reflection in daylight. They and ε are means over polarisations. The film is free-standing and has that mean ε, and the sunlight is AM1.5G. The sphere is far smaller than the wavelength, and a value for a range is a mean over photon energy.", "The lowest plasmon is taken as the first energy at which ε₁ rises through zero with an ε₂ under 2, or under 5 if that zero is sharp. The strongest peak of energy loss can lie far higher. Over 8 eV ε₁ often grazes zero, so the plasmon can be many eV wide, and another zero could have counted. Its energy hasn't been tested against measurement."], "structure": {"cell": {"a": 7.004}, "sites": [["Nb", "12d", 0.125, 0.2047, 0.4547], ["Ga", "8c", 0.0695, 0.0695, 0.0695], ["N", "4a", 0.375, 0.375, 0.375]], "relaxed_in": "r²SCAN", "starting_structure": "a calculated one from the Alexandria database"}, "values": {"unscreened_plasma_energy_of_free_electrons_eV": 1.8, "lowest_plasmon_eV": 19.45, "interband_onset_eV": null, "reflectance_percent": {"450 nm": 49, "550 nm": 51, "633 nm": 55, "650 nm": 55}, "permittivity_at_633_nm": {"ε1": 3.5, "ε2": 25}, "interband_ε2": {"0.5 eV": 94, "0.75 eV": 69, "1 eV": 44, "1.25 eV": 29, "1.5 eV": 29, "2 eV": 25, "3 eV": 16, "5 eV": 12}, "colour_CIELAB": {"L*": 77, "a*": 2, "b*": 3, "C*": 3}, "sunlight_absorbed_by_an_opaque_piece_percent": 43, "daylight_through_a_10_nm_film_percent": 21, "absorption_of_a_small_sphere_in_water_um2_per_um3": {"400 to 700 nm": 12, "700 to 1350 nm": 4.7}, "mean_interband_ε2_from_800_to_2500_nm": 49}, "ground_state": {"method": "r²SCAN", "program": "dft", "energy_above_hull_meV_per_atom": 0, "magnetic_order": "none"}, "notes_on_the_results": {"notes": ["The mean ε₁ first rises through zero at 1.25 eV, but with an ε₂ of 29 that is too damped to count as a plasmon. The lowest zero that is sharp, or has little loss, is the plasmon at 19.45 eV.", "The mean ε₂ of the transitions between bands is already over 1 at 0.3 eV, the lowest energy that is looked at, so no onset is given. A clear window, in which it stays under 1 just above the plasmon, is looked for only where the plasmon lies under 5 eV.", "The absorption of a small sphere of it in water has no strong, clear peak between 0.5 and 5 eV, but rises to 41 μm² per μm³ by 5 eV. The sphere's plasmon needs ε₁ near −3.5 and a small ε₂."]}, "run_times": {"this_property": ["r²SCAN single point with independent-particle optics (24 atoms, 256 k-points, 308 bands, k·p interpolation between the k-points): 7.7 min on 4 vCPUs (Intel Xeon)."]}}